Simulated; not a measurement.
{"formula": "Tl2CdFeCl6", "space_group": "P4mm", "property": "effective masses", "method": {"name": "r²SCAN+U+rVV10 without spin–orbit coupling or phonons, as the bare bands' conductivity masses, averaged over each edge's carriers at 300 K", "program": "The DFT code and BoltzTraP2 26.3.1"}, "notes": ["A carrier's mass is the harmonic mean over directions.", "The distance to the next band is the least at one k-point, among the states within 0.1 eV of the edge.", "The moments are held in their order, which a real crystal may have lost at 300 K. Another order, even of nearly the same energy, can halve or double a heavy mass.", "These masses can depend strongly on the U, and with the same U two codes differed by a quarter in one of our tests. Real carriers in such a crystal may hop as small polarons, which are left out.", "The remaining notes are on the crystal's structure and ground state.", "In our tests on five chlorides and bromides, the gap in r²SCAN with a U was up to 1.5 eV too narrow.", "r²SCAN+U+rVV10 can choose the wrong magnetic order, or give one to a crystal that really has none."], "caution": "Some of these results are doubtful; see the notes after them.", "values": {"electron_mass_mₑ": 0.36, "electron_masses_by_direction_mₑ": {"in the ab plane": 0.35, "along c": 0.38}, "electron_density_of_states_mass_mₑ": 0.35, "effective_density_of_conduction_states_at_300_K_per_cm3": 5.3e+18, "distance_to_the_next_conduction_band_of_its_spin_eV": 0.66, "hole_mass_mₑ": 15, "hole_masses_by_direction_mₑ": {"in the ab plane": 15, "along c": 16}, "hole_density_of_states_mass_mₑ": 7.3, "effective_density_of_valence_states_at_300_K_per_cm3": 4.9e+20, "distance_to_the_next_valence_band_of_its_spin_eV": 0.31}, "structure": {"cell": {"a": 7.129, "c": 5.015}, "sites": [["Tl", "2c", 0.5, 0, 0], ["Cd", "1a", 0, 0, 0.4861], ["Fe", "1b", 0.5, 0.5, 0.4874], ["Cl", "1a", 0, 0, 0.9852], ["Cl", "1b", 0.5, 0.5, 0.9839], ["Cl", "4d", 0.2573, 0.2573, 0.4813]], "relaxed_in": "r²SCAN+U+rVV10 (U = 2.5 eV on Fe)", "starting_structure": "a calculated one from the Alexandria database"}, "ground_state": {"method": "r²SCAN+U+rVV10", "program": "dft", "energy_above_hull_meV_per_atom": 46, "magnetic_order": "antiferromagnetic"}, "notes_on_the_results": {"notes": ["The magnetic cell is twice as large as the crystal's primitive cell. That folds the bands, so the next band can be the same one, brought from another wavevector.", "The remaining notes are on the crystal's structure and ground state.", "The crystal's relaxation moved far from the starting structure."], "on_the_method": {"known_error": "We have no test on magnets or on bands as narrow as its holes', whose masses depend strongly on the functional and the U, and whose real carriers often hop as small polarons."}}, "run_times": {"this_property": ["r²SCAN+U+rVV10 single point with band energies, 6 runs (20 atoms, 72 k-points, spin-polarised): from 30 s (bands at 17 k-points) to 5.7 min (bands at 320 k-points) on 16 vCPUs (Intel Xeon), summing to 13 min.", "BoltzTraP2, band interpolation and Boltzmann transport (20 atoms, 6 bands, 109 irreducible k-points): 6 s on 4 vCPUs (AMD EPYC).", "Together these used 3.4 vCPU-hours."]}}